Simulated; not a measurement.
{"what": "The least recoil energy that knocks HCl off a surface, as in sputtering and in the ion step of plasma atomic layer etching", "surface": "α-cristobalite SiO₂(101) with 4.9 single silanols per nm², then modified (added HCl: 8 in the cell, or 4.9 per nm²)", "kick": "It's given to the group HCl, led by its H, along the outward normal. All its atoms get the same velocity, whereas a real collision usually hits one. Of a recoil of the H alone, only 3% would be the motion of the group as a whole, so its threshold could be quite different.", "series": "Other records change the material, its ending, the modifier, its coverage, the kicked atoms or the angle.", "method": "Born–Oppenheimer molecular dynamics in plane-wave PAW DFT, with r²SCAN in VASP, a cutoff of 400 eV and no dipole correction. It has Γ alone, Gaussian smearing of 0.08 eV, whose free energy it follows, and the PAW files Cl, H, O and Si.", "search": "The kicked atoms are given one common velocity, and the rest start still, at 0 K. Velocity Verlet moves them on VASP's forces, with no thermostat and a time step that keeps each move under about 0.1 Å. As bonds stretch, the electrons are solved again from spin-polarised starts, and a lower state is taken. A trial near the threshold then goes back to about where that state became the lower. The energy that it still gains is added to the outward motion of the kicked atoms and their ligands. A trial ends once the leading atom has turned back, or has come clear, with whatever it carries, by 2.5 Å more than the covalent radii's sum and at least 4 Å, or by 0.8 Å less once it's over the whole slab and pulled by under 0.2 eV/Å. One that does neither in 1.6 ps or 700 steps, or that nears the slab's next image, counts as not leaving. One that is clear counts as leaving if it has energy to spare. That is its kinetic energy along the normal, less the binding that remains and the numerical drift of the total energy, of which a hot molecule, or one with atoms that weren't kicked, is charged only its rise's share. The binding comes from the slab and the fragment calculated apart, each neutral and as it stands. Kicks are tried until one that takes it off and one that doesn't lie within 6%. That assumes that a stronger kick never does less, which can fail where the atom runs into others or can take them with it. Where that seemed likely, a weaker kick was tried too.", "limits": "This is one site and one direction, and counts only the first flight. What leaves is taken to be neutral, and the electrons stay in their lowest state that was found. Their total spin is free to change, which a real flight may be too quick for, and would then cost more. There are no vibrations, which would spread the threshold, and no spin–orbit coupling, which would lower it for a heavy open-shell atom. It isn't the ion energy at which sputtering begins, since an ion passes on only part of its energy, and that has to be turned outwards.", "check_against_measurements": "Three thresholds in r²SCAN were checked against electron-beam damage. A threshold's largest part is the energy to free an atom, which was checked by 24 elements' cohesive energies, without zero-point or spin–orbit terms. In r²SCAN those are a mean of 0.36 eV (6%) off, and the differences between elements 0.51 eV (25%), of which 94% have the right sign. The three thresholds meet the marks that were set beforehand, and those differences miss theirs, of 20%. Neither check has a surface of this sort, so it's unchecked.", "slab": "Cl₈H₂₄O₆₄Si₃₂, over 163 Å². The slab was cut from the bulk crystal, with two sheets of tetrahedra. Its lowest layers are held at the bulk's places, and their cut bonds are capped with H. Its top was annealed with the learned potential PET-MAD-S 1.6, and r²SCAN+rVV10 then chose among several forms. The modified layer is the lowest, in r²SCAN+rVV10 in our DFT code, of those that learned potentials proposed after 16,813 trial structures. A plasma leaves a layer that is less ordered, and often thicker. Its lattice is r²SCAN+rVV10's, from our DFT code. Its free atoms were relaxed in r²SCAN in VASP, to a largest force of 0.04 eV/Å.", "threshold_in_r²SCAN": {"eV": 0.651, "between_eV": [0.65, 0.6858], "found": "where the spare energy vanishes, by interpolation", "the_H_leaves_just_above_it_as": "HCl", "ratio_to_the_frozen_removal_energy": 1.08}, "the_kicked_atoms": {"about": "In r²SCAN, before the kick. Bonds are judged by distance, up to 1.25 times the covalent radii's sum, but none is counted between a compound's cations, and only one for an H on a non-metal. Bader's charges scatter by about 0.1 e between like atoms.", "kicked_mass_Da": 36.5, "depth_of_the_H_under_the_highest_atom_Å": 0.34, "bonds_to_the_rest_Å": "none", "bonds_within_the_group_Å": {"H–Cl": [1.34]}, "nearest_contact": "H–Cl, at 1.98 Å. With no bond by that rule, it may still be held by its charge or by hydrogen bonds.", "Bader_charges_e": {"the_kicked_H": 0.41, "the_whole_group": -0.05}, "the_slab's_gap_on_these_k_points_eV": 5.81}, "frozen_removal_energy": {"about": "The energy to take the kicked atoms far away with every atom frozen, theirs and the slab's, as single points on the r²SCAN structure. The slab and the free atoms are each neutral, and each the lowest that a few starting spins led to. The other methods start from r²SCAN's electronic states, and only rVV10 has long-range dispersion. Nothing relaxes, so it's more than a desorption energy.", "eV": {"r²SCAN": 0.6, "r²SCAN+rVV10": 0.7, "PBEsol": 0.69, "RPBE": 0.37, "HSE06": 0.53}, "the_methods": "agree that it costs energy", "spread_eV": 0.33, "spread_%_of_r²SCAN's": 54.7, "moments_in_r²SCAN_μB": {"free HCl": 0, "the slab that is left": 0.0}}, "trials_in_r²SCAN": [{"kick_eV": 0.65, "outcome": "HCl comes clear, but would fall back", "after_fs": 295, "steps_calculated": 197, "highest_rise_of_the_group's_centre_Å": 3.46, "kinetic_energy_along_the_normal_eV": 0.09, "binding_that_remains_eV": 0.09, "spare_eV": 0.0, "drift_of_the_total_energy_%_of_the_kick": 0.6}, {"kick_eV": 0.6858, "outcome": "HCl leaves", "after_fs": 258, "steps_calculated": 172, "highest_rise_of_the_group's_centre_Å": 3.34, "kinetic_energy_along_the_normal_eV": 0.14, "binding_that_remains_eV": 0.09, "spare_eV": 0.05, "drift_of_the_total_energy_%_of_the_kick": -0.1}, {"kick_eV": 1.143, "outcome": "HCl leaves", "after_fs": 108, "steps_calculated": 72, "highest_rise_of_the_group's_centre_Å": 2.35, "kinetic_energy_along_the_normal_eV": 0.71, "binding_that_remains_eV": 0.11, "spare_eV": 0.59, "drift_of_the_total_energy_%_of_the_kick": 0.5}], "the_slowest_flight_that_left": {"about": "In r²SCAN, after the kick of 0.6858 eV. The rise, the kinetic energy and the pull are along the normal, for the centre of mass of the kicked atoms with any ligands that hung on them, less any that have broken away. Their moment is that within the PAW spheres, which hold only part of it.", "columns": ["fs", "rise_Å", "kinetic_energy_eV", "the_cell's_potential_energy_eV", "pull_back_eV_per_Å", "moment_μB"], "rows": [[28.3, 0.53, 0.6, 0.07, 0.24, 0.0], [56.8, 1.01, 0.48, 0.17, 0.25, 0.0], [89.8, 1.5, 0.38, 0.25, 0.2, 0.0], [128.8, 2.02, 0.29, 0.32, 0.16, 0.0], [170.8, 2.5, 0.22, 0.35, 0.12, 0.0], [220.3, 3.0, 0.17, 0.38, 0.1, 0.0]], "hardest_pull_eV_per_Å": 0.26, "at_a_rise_of_Å": 0.58, "as_HCl_comes_clear": {"angle_from_the_normal_deg": 38, "kinetic_energy_of_its_sideways_motion_eV": 0.08, "kinetic_energy_of_its_rotation_and_vibration_eV": 0.0, "kinetic_energy_of_the_slab_eV": 0.07, "largest_move_of_an_atom_of_the_slab_Å": 0.87}}, "tests_of_the_method": {"The frozen removal energy in r²SCAN on a shifted 2×2 mesh": {"eV": 0.6, "difference_eV": 0.0, "difference_%": 0.0}}, "structure": {"about": "In Å, with atoms counted from 0.", "cell": [[12.857, 0.0, 0.0], [-2.052, 12.692, 0.0], [0.0, 0.0, 24.4]], "symbols": ["O", "O", "O", "O", "Si", "Si", "Si", "Si", "O", "O", "O", "O", "Si", "Si", "Si", "Si", "O", "O", "O", "O", "O", "O", "O", "O", "Si", "Si", "Si", "Si", "O", "O", "O", "O", "H", "H", "H", "H", "H", "H", "H", "H", "Si", "Si", "O", "O", "O", "O", "O", "O", "O", "O", "Si", "Si", "O", "O", "Si", "Si", "O", "O", "O", "O", "Si", "Si", "O", "O", "Si", "Si", "O", "O", "O", "O", "O", "O", "H", "H", "Cl", "H", "Cl", "H", "H", "H", "H", "Cl", "H", "Cl", "Si", "Si", "O", "O", "O", "O", "O", "O", "O", "O", "Si", "Si", "O", "O", "Si", "Si", "O", "O", "O", "O", "Si", "Si", "O", "O", "Si", "Si", "O", "O", "O", "O", "O", "O", "H", "H", "Cl", "H", "Cl", "H", "H", "H", "Cl", "H", "Cl", "H"], "positions": [[7.535, 10.621, 3.332], [5.86, 1.102, 3.332], [11.262, 7.448, 3.332], [2.133, 4.275, 3.332], [8.264, 12.061, 3.355], [6.589, 2.542, 3.355], [-0.866, 8.888, 3.355], [2.862, 5.715, 3.355], [9.266, 0.518, 3.774], [5.539, 3.691, 3.774], [10.942, 10.037, 3.774], [1.812, 6.864, 3.774], [3.929, 9.813, 3.843], [2.254, 0.294, 3.843], [7.656, 6.64, 3.843], [11.383, 3.467, 3.843], [5.402, 9.162, 3.898], [1.675, 12.335, 3.898], [9.129, 5.989, 3.898], [0.0, 2.816, 3.898], [4.058, 11.358, 4.29], [2.383, 1.84, 4.29], [7.785, 8.186, 4.29], [11.512, 5.013, 4.29], [6.907, 9.536, 4.345], [5.232, 0.017, 4.345], [10.634, 6.363, 4.345], [1.505, 3.19, 4.345], [9.48, 12.096, 4.414], [7.806, 2.577, 4.414], [0.351, 8.923, 4.414], [4.078, 5.75, 4.414], [8.755, 12.333, 2.0], [7.08, 2.814, 2.0], [-0.375, 9.16, 2.0], [3.353, 5.987, 2.0], [3.405, 9.703, 2.474], [1.73, 0.184, 2.474], [7.132, 6.53, 2.474], [10.859, 3.357, 2.474], [9.105, 1.721, 4.843], [5.377, 4.89, 4.849], [2.953, 9.022, 4.864], [-0.778, 12.198, 4.865], [6.903, 10.129, 5.849], [5.262, 0.641, 5.849], [8.924, 1.13, 6.332], [5.201, 4.287, 6.338], [5.765, 8.452, 7.546], [2.023, 11.621, 7.387], [6.47, 9.889, 7.381], [4.792, 0.374, 7.374], [5.435, 11.027, 7.859], [3.743, 1.493, 7.875], [9.6, 1.277, 7.794], [5.881, 4.415, 7.803], [11.066, 0.603, 7.789], [7.365, 3.782, 7.793], [2.312, 9.171, 8.223], [-1.462, 12.304, 8.252], [5.075, 7.273, 8.388], [1.39, 10.486, 8.333], [7.759, 9.986, 8.344], [6.039, 0.415, 8.405], [5.291, 12.277, 8.869], [3.606, 2.765, 8.868], [8.636, 0.539, 8.846], [4.975, 3.604, 8.858], [4.96, 7.726, 9.958], [-1.195, 15.815, 11.185], [5.153, 11.684, 10.388], [3.229, 2.348, 10.401], [4.56, 4.337, 12.215], [5.924, 10.377, 10.894], [5.26, 3.247, 12.554], [3.924, 2.441, 11.091], [0.727, 7.326, 12.539], [7.269, 13.048, 12.183], [5.694, 8.735, 10.712], [4.438, 7.09, 10.543], [1.826, 2.964, 10.95], [3.37, 5.716, 11.439], [5.288, 12.337, 11.116], [1.336, 11.112, 10.254], [3.703, -4.625, 4.843], [-0.025, -1.456, 4.849], [-2.449, 2.676, 4.864], [-6.181, 5.852, 4.865], [1.501, 3.783, 5.849], [-0.14, -5.705, 5.848], [3.521, -5.216, 6.332], [-0.201, -2.058, 6.338], [0.363, 2.106, 7.545], [-3.379, 5.275, 7.386], [1.068, 3.543, 7.381], [-0.61, -5.972, 7.374], [0.032, 4.68, 7.859], [-1.66, -4.853, 7.875], [4.197, -5.069, 7.793], [0.479, -1.932, 7.803], [5.664, -5.743, 7.788], [1.963, -2.564, 7.793], [-3.091, 2.825, 8.223], [-6.865, 5.959, 8.252], [-0.327, 0.927, 8.388], [-4.012, 4.14, 8.333], [2.357, 3.639, 8.344], [0.637, -5.931, 8.405], [-0.111, 5.931, 8.869], [-1.796, -3.581, 8.868], [3.235, -5.807, 8.845], [-0.427, -2.742, 8.859], [-0.442, 1.381, 9.958], [-6.597, 9.468, 11.185], [-0.249, 5.338, 10.388], [-2.174, -3.999, 10.401], [-0.845, -2.011, 12.218], [0.522, 4.032, 10.894], [-0.148, -3.103, 12.558], [-1.479, -3.905, 11.092], [-4.676, 0.972, 12.546], [0.293, 2.39, 10.713], [-0.963, 0.744, 10.543], [-3.576, -3.383, 10.949], [-2.032, -0.63, 11.439], [1.867, 6.708, 12.179], [-4.065, 4.766, 10.254], [-0.115, 5.992, 11.115]], "held_atoms": [0, 1, 2, 3, 4, 5, 6, 7, 8, 9, 10, 11, 12, 13, 14, 15, 16, 17, 18, 19, 20, 21, 22, 23, 24, 25, 26, 27, 28, 29, 30, 31, 32, 33, 34, 35, 36, 37, 38, 39], "kicked_atoms": [72, 74], "direction_of_the_kick": [0, 0, 1], "moves_of_over_0.2_Å_by_the_end_of_the_trial_at_0.6858_eV": {"O 71": [0.08, 0.2, 0.06], "H 72": [-0.38, 0.0, 2.54], "Cl 74": [-0.95, 0.58, 3.36], "H 75": [-0.24, 0.83, -0.07], "Cl 76": [0.34, -0.3, 0.0], "H 79": [0.1, -0.23, 0.07], "Cl 81": [0.4, -0.36, 0.3], "H 125": [0.32, -0.38, 0.05]}}, "run_times": ["r²SCAN relaxation in VASP (128 atoms): 788 s on 32 vCPUs (AMD EPYC).", "single point in VASP (r²SCAN), 7 runs (126 to 128 atoms): 64 to 308 s each on 32 vCPUs (AMD EPYC, Intel Xeon).", "single points of a free atom or molecule in VASP, in several spin states (r²SCAN), 4 runs (2 atoms): 32 to 72 s each on 16 vCPUs (AMD EPYC, Intel Xeon).", "a leg of a r²SCAN trajectory in VASP, 3 runs (128 atoms): 2,074 to 3,417 s each on 32 vCPUs (AMD EPYC, Intel Xeon).", "single points in VASP (r²SCAN, r²SCAN+rVV10, PBEsol, RPBE), 2 runs (126 to 128 atoms): 113 to 175 s each on 32 vCPUs (Intel Xeon).", "single points of a free atom or molecule in VASP, in several spin states (r²SCAN, r²SCAN+rVV10, PBEsol, RPBE) (2 atoms): 52 s on 16 vCPUs (AMD EPYC).", "r²SCAN single point in VASP, with Bader's charges by critic2 (128 atoms): 116 s on 32 vCPUs (AMD EPYC).", "single points in VASP (r²SCAN, HSE06), 2 runs (126 to 128 atoms): 378 to 473 s each on 32 vCPUs (AMD EPYC, Intel Xeon).", "single points of a free atom or molecule in VASP, in several spin states (r²SCAN, HSE06) (2 atoms): 77 s on 16 vCPUs (AMD EPYC)."]}